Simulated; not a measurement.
{"series": "Decomposition of M(acac)2 in the gas", "what_changes": "the metal M", "about": "These values are gathered from the members' own records, and the series may have further members that aren't given here. A pair of members is compared in the methods that have both. The methods disagree on it if two put it in opposite orders, each by more than any stated margin, and it's otherwise too close to tell if one is within that margin. Signs are counted likewise. A percentage is null where the mean size is within the margin. Agreement between methods doesn't show that they're right.", "quantities": [{"quantity": "log10 of the forward rate per second of the first step of decomposition, or of a ceiling on it, at 300 °C", "methods_and_checks": ["Single points in Gaussian bases in the DFT code, on PBE0-D3(BJ) structures, for the single steps that a search with the learned potential OrbMol-v2 found likeliest. Saddles have transition-state theory's rates, and bonds that break without one a ceiling, from rejoining at every collision. The rates are for 10 Pa of the vapour in 100 Pa of N2, and are forward ones alone, so less is lost where the products rejoin. Surfaces, chains and routes of several steps aren't counted, and can be far faster. Against 5 measured rates of silanes' and aluminium alkyls' eliminations at high pressure, the rates were off by a mean factor of 18.1 in ωB97M-V, 19.8 in PBE0-D3(BJ) and 86.0 in r²SCAN-D4. As free-energy barriers, in ωB97M-V, 8 differences between them of over 0.2 eV (0.68 on average) were 29% off, and 100% had the right sign. So ωB97M-V missed our pass mark (tenfold, with differences under 50% off and 85% right in sign). No transition metal's rate was checked, nor the slowing at low pressure."], "members": [{"member": "Co(acac)2", "note": "In ωB97M-V at 300 °C the fastest is Co(acac)2 → Co(acac)(CH3) + CH3C(O)CHCO, which has only a ceiling. It's for single molecules, with no oligomer counted. Its own record has doubts.", "ωB97M-V": -8.4, "PBE0-D3(BJ)": -8.6, "r²SCAN-D4": -6.2, "ωB97M(2)": -8.0}, {"member": "Ni(acac)2", "note": "In ωB97M-V at 300 °C the fastest is Ni(acac)2 → Ni(acac)(CH3) + CH3C(O)CHCO, which has only a ceiling. It's for single molecules, with no oligomer counted. Its own record has doubts.", "ωB97M-V": -6.0, "PBE0-D3(BJ)": -5.3, "r²SCAN-D4": -4.3, "ωB97M(2)": -6.2, "CCSD(T)": -4.7}, {"member": "Cu(acac)2", "note": "In ωB97M-V at 300 °C the fastest is Cu(acac)2 → Cu(acac) + acac, which has only a ceiling. It's for single molecules, with no oligomer counted.", "ωB97M-V": -6.0, "PBE0-D3(BJ)": -6.8, "r²SCAN-D4": -4.2, "ωB97M(2)": -4.1}, {"member": "Pt(acac)2", "note": "In ωB97M-V at 300 °C the fastest is Pt(acac)2 → Pt(acac)(CH3) + CH3C(O)CHCO, which has only a ceiling. It's for single molecules, with no oligomer counted.", "ωB97M-V": -5.2, "PBE0-D3(BJ)": -6.0, "r²SCAN-D4": -5.7, "ωB97M(2)": -6.3, "CCSD(T)": -5.7}], "agreement": {"margin": 0.5, "all methods": {"on_each_member's_sign": {"agree": 4, "disagree": 0}, "on_each_pair's_order": {"agree": 2, "disagree": 3, "too_close_to_tell": 1}}, "PBE0-D3(BJ) against ωB97M-V": {"on_each_member's_sign": {"agree": 4, "disagree": 0}, "on_each_pair's_order": {"agree": 4, "disagree": 1, "too_close_to_tell": 1}, "mean_difference": -0.275, "mean_absolute_difference_as_percent_of_the_mean_size": 9.8, "mean_absolute_difference_in_changes_between_members_as_percent_of_their_mean_size": 53.1}, "r²SCAN-D4 against ωB97M-V": {"on_each_member's_sign": {"agree": 4, "disagree": 0}, "on_each_pair's_order": {"agree": 2, "disagree": 2, "too_close_to_tell": 2}, "mean_difference": 1.3, "mean_absolute_difference_as_percent_of_the_mean_size": 24.2, "mean_absolute_difference_in_changes_between_members_as_percent_of_their_mean_size": 85.4}, "ωB97M(2) against ωB97M-V": {"on_each_member's_sign": {"agree": 4, "disagree": 0}, "on_each_pair's_order": {"agree": 3, "disagree": 1, "too_close_to_tell": 2}, "mean_difference": 0.25, "mean_absolute_difference_as_percent_of_the_mean_size": 14.1, "mean_absolute_difference_in_changes_between_members_as_percent_of_their_mean_size": 100.0}, "CCSD(T) against ωB97M-V": {"on_each_member's_sign": {"agree": 2, "disagree": 0}, "on_each_pair's_order": {"agree": 0, "disagree": 1}, "mean_difference": 0.4, "mean_absolute_difference_as_percent_of_the_mean_size": 16.1, "mean_absolute_difference_in_changes_between_members_as_percent_of_their_mean_size": 225.0}}}]}